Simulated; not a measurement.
{"material": "AgMg(110) on NiSi(111) (MnP structure)", "family": "metal films on silicides and a germanide", "design": {"metal": "AgMg(110)", "substrate": "NiSi(111)"}, "interface": "AgMg(110) on NiSi(111) (MnP structure)", "metal_structure": "caesium chloride", "model": "A clean film on a clean face, at 0 K. It is strained to a common cell with at least six of its atoms to a layer, and never to a smaller one or a multiple of that, even where the two lattices match, so it usually meets the face at many different sites. The work of adhesion is the work to part them, or twice the metal's surface energy if that is less. The contact angle follows from it by the Young–Dupré equation.", "method": "r²SCAN+rVV10 with PAW at 450 eV, in the DFT code. The learned potential PET-MAD searched for the face's reconstruction and the film's placing, and DFT relaxed the lowest that it found, with the ceramic's lower half held and the film's outer layers rigid. There is no dipole correction. Each material's crystal and surface energy, and an insulator's band edges, were calculated once beforehand, and aren't among this design's timed runs.", "check_against_measurements": {"summary": "No measurement of wetting was found for these crystals, so the values are unchecked. On insulating oxides and halides, the same method's changes were 0.73 J/m² off, against 0.84 for predicting none.", "properties": {}}, "known_limit": "The work to part is the strained film's, while the metal's surface energy is the unstrained one. The contact angle, the cap on the work of adhesion and any interface energy therefore mix the two, and may be biased where the strain changes the film's area by over 5%, as it does in this cell. The size of that bias wasn't calculated.", "warnings": ["The film is perfectly ordered, and none of its elements is let gather at a face. Its contact angle is only formal."], "work_of_adhesion_J_per_m2": 2.18, "work_to_part_J_per_m2": 2.22, "work_to_part_before_sides_relax_J_per_m2": 2.39, "work_to_part_by_PET_MAD_J_per_m2": 1.91, "given_back_as_sides_relax_J_per_m2": {"film": 0.1, "ceramic": 0.07}, "contact_angle_degrees": 0, "metal_surface_energy_J_per_m2": 1.09, "ceramic_surface_energy_mean_of_both_faces_J_per_m2": 2.08, "first_layer_above_highest_ceramic_atom_angstrom": 1.85, "first_layer_to_nearest_ceramic_atom": {"Ag–Ni": {"least_angstrom": 2.52, "mean_angstrom": 2.94, "film_atoms": 8, "film_atoms_near_the_least": 4, "near_means_within_angstrom": 0.35}, "Ag–Si": {"least_angstrom": 2.48, "mean_angstrom": 2.79, "film_atoms": 8, "film_atoms_near_the_least": 6, "near_means_within_angstrom": 0.35}, "Mg–Ni": {"least_angstrom": 2.45, "mean_angstrom": 2.69, "film_atoms": 8, "film_atoms_near_the_least": 6, "near_means_within_angstrom": 0.35}, "Mg–Si": {"least_angstrom": 2.73, "mean_angstrom": 2.83, "film_atoms": 8, "film_atoms_near_the_least": 8, "near_means_within_angstrom": 0.35}}, "in_the_top_angstrom_of_a_cell_of_the_bare_face": "3 Ni and 4 Si", "area_angstrom2": 113.7, "film_principal_strains": [-0.0052, -0.0654], "angle_as_laid_between_film_shortest_in_plane_bond_and_face_shortest_repeat_degrees": 33.3, "k_mesh": [4, 2, 1], "crystals": ["NiSi is indexed in Pnma, with a = 5.106 Å, b = 3.337 Å, c = 5.549 Å, as DFT relaxed it. It started from the Crystallography Open Database's entry 2300558, which PET-MAD relaxed first.", "AgMg is indexed in Pm-3m, with a = 3.288 Å, as DFT relaxed it. It started from the Crystallography Open Database's entry 1509456, which PET-MAD relaxed first."], "structure_relaxed_by_PET_MAD": {"cell_angstrom": [[4.275, 6.212, 0.0], [-14.025, 6.212, 0.0], [0.0, 0.0, 28.987]], "elements": ["Ni", "Ni", "Ni", "Si", "Si", "Si", "Ni", "Ni", "Ni", "Si", "Si", "Si", "Si", "Si", "Si", "Ni", "Ni", "Ni", "Si", "Si", "Si", "Ni", "Ni", "Ni", "Ni", "Ni", "Ni", "Si", "Si", "Si", "Ni", "Ni", "Ni", "Si", "Si", "Si", "Si", "Si", "Si", "Ni", "Ni", "Ni", "Si", "Si", "Si", "Ni", "Ni", "Ni", "Ni", "Ni", "Ni", "Si", "Si", "Si", "Ni", "Ni", "Ni", "Si", "Si", "Si", "Si", "Si", "Si", "Ni", "Ni", "Ni", "Si", "Si", "Si", "Ni", "Ni", "Ni", "Ni", "Ni", "Ni", "Si", "Si", "Si", "Ni", "Ni", "Ni", "Si", "Si", "Si", "Si", "Si", "Si", "Ni", "Ni", "Ni", "Si", "Si", "Si", "Ni", "Ni", "Ni", "Mg", "Mg", "Mg", "Mg", "Mg", "Mg", "Mg", "Mg", "Ag", "Ag", "Ag", "Ag", "Ag", "Ag", "Ag", "Ag", "Mg", "Mg", "Mg", "Mg", "Mg", "Mg", "Mg", "Mg", "Ag", "Ag", "Ag", "Ag", "Ag", "Ag", "Ag", "Ag", "Mg", "Mg", "Mg", "Mg", "Mg", "Mg", "Mg", "Mg", "Ag", "Ag", "Ag", "Ag", "Ag", "Ag", "Ag", "Ag", "Mg", "Mg", "Mg", "Mg", "Mg", "Mg", "Mg", "Mg", "Ag", "Ag", "Ag", "Ag", "Ag", "Ag", "Ag", "Ag"], "positions_angstrom": [[-5.387, 9.646, 5.5], [-11.487, 9.646, 5.5], [-3.562, 3.434, 5.5], [-7.55, 9.179, 5.784], [0.375, 2.966, 5.784], [-5.725, 2.966, 5.784], [-9.238, 10.755, 6.157], [-1.313, 4.543, 6.157], [-7.412, 4.543, 6.157], [-11.949, 6.2, 6.136], [0.251, 6.2, 6.136], [-5.849, 6.2, 6.136], [-9.584, 5.547, 6.048], [2.616, 5.547, 6.048], [-3.484, 5.547, 6.048], [-8.024, 7.055, 6.418], [-0.099, 0.843, 6.418], [-1.924, 7.055, 6.418], [-3.733, 8.477, 6.472], [-9.833, 8.477, 6.472], [-1.908, 2.265, 6.472], [-5.943, 8.16, 7.347], [-12.043, 8.16, 7.347], [-4.117, 1.948, 7.347], [-6.888, 10.644, 7.529], [1.037, 4.431, 7.529], [-5.063, 4.431, 7.529], [-7.3, 4.106, 8.31], [-9.125, 10.318, 8.31], [-1.2, 4.106, 8.31], [-9.026, 5.622, 8.47], [3.174, 5.622, 8.47], [-2.926, 5.622, 8.47], [-7.624, 7.382, 8.656], [0.301, 1.17, 8.656], [-1.525, 7.382, 8.656], [-5.173, 6.4, 8.691], [-11.273, 6.4, 8.691], [0.927, 6.4, 8.691], [-3.765, 8.162, 8.837], [-9.865, 8.162, 8.837], [-1.939, 1.95, 8.837], [-5.483, 9.692, 9.061], [-11.583, 9.692, 9.061], [-3.658, 3.48, 9.061], [-7.723, 9.371, 9.784], [0.202, 3.158, 9.784], [-5.898, 3.158, 9.784], [-8.717, 11.864, 10.06], [-0.782, 5.643, 10.077], [-6.876, 5.626, 10.058], [-9.106, 5.322, 10.775], [3.09, 5.338, 10.786], [-3.018, 5.345, 10.794], [-4.744, 6.865, 11.003], [-10.82, 6.866, 10.946], [1.372, 6.868, 10.98], [-3.328, 8.626, 11.156], [-9.425, 8.629, 11.154], [-1.496, 2.414, 11.147], [-6.988, 7.629, 11.134], [0.979, 1.444, 11.192], [-0.878, 7.637, 11.223], [-5.584, 9.386, 11.359], [-11.658, 9.404, 11.373], [-3.751, 3.178, 11.388], [-7.299, 10.903, 11.485], [0.635, 4.709, 11.557], [-5.483, 4.688, 11.549], [-7.758, 4.368, 12.368], [-9.546, 10.587, 12.348], [-1.63, 4.375, 12.353], [-2.567, 6.89, 12.554], [-8.658, 6.882, 12.487], [-0.677, 0.678, 12.492], [-4.771, 6.535, 13.338], [-10.873, 6.495, 13.201], [1.332, 6.63, 13.306], [-6.543, 7.968, 13.371], [-12.575, 8.014, 13.514], [-0.479, 8.02, 13.572], [-5.062, 9.509, 13.861], [-11.105, 9.665, 13.794], [-3.126, 3.292, 13.817], [-2.702, 8.86, 13.772], [-8.762, 8.766, 13.858], [-0.772, 2.596, 13.746], [-7.245, 10.443, 13.662], [0.705, 4.338, 13.781], [-5.395, 4.29, 13.767], [-13.176, 5.85, 14.037], [-1.025, 5.862, 14.034], [-7.155, 5.882, 14.032], [-9.337, 5.428, 14.379], [2.926, 5.598, 14.455], [-3.177, 5.4, 14.459], [2.621, 10.623, 16.333], [-1.847, 7.49, 16.129], [-6.376, 7.647, 16.003], [-2.038, 10.742, 16.249], [-6.585, 10.741, 16.223], [-11.112, 10.566, 16.557], [-6.621, 13.739, 15.788], [2.666, 7.586, 16.203], [0.62, 5.884, 16.138], [0.264, 9.283, 16.244], [-4.17, 9.137, 16.419], [0.15, 12.3, 16.695], [-4.262, 12.317, 16.677], [-8.998, 12.265, 16.535], [-8.742, 9.069, 16.537], [-9.073, 15.252, 16.091], [0.611, 4.472, 18.705], [0.441, 7.564, 18.613], [-4.109, 7.627, 18.873], [0.292, 10.652, 18.844], [-4.262, 10.684, 18.855], [-8.801, 10.714, 18.842], [-4.384, 13.818, 18.909], [-8.992, 13.863, 18.752], [-1.764, 6.017, 18.71], [-1.892, 9.108, 18.501], [-6.46, 9.133, 18.511], [-2.047, 12.274, 18.646], [-6.636, 12.326, 18.528], [-11.208, 12.289, 18.755], [-6.731, 15.31, 18.768], [2.651, 9.13, 18.694], [2.61, 10.699, 21.162], [-1.814, 7.593, 21.162], [-6.39, 7.593, 21.162], [-1.965, 10.699, 21.162], [-6.54, 10.699, 21.162], [-11.114, 10.699, 21.162], [-6.69, 13.805, 21.162], [2.76, 7.593, 21.162], [0.548, 6.04, 21.162], [0.398, 9.146, 21.162], [-4.177, 9.146, 21.162], [0.248, 12.252, 21.162], [-4.327, 12.252, 21.162], [-8.902, 12.252, 21.162], [-8.752, 9.146, 21.162], [-9.052, 15.358, 21.162], [0.623, 4.487, 23.487], [0.473, 7.593, 23.487], [-4.102, 7.593, 23.487], [0.323, 10.699, 23.487], [-4.252, 10.699, 23.487], [-8.827, 10.699, 23.487], [-4.402, 13.805, 23.487], [-8.977, 13.805, 23.487], [-1.74, 6.04, 23.487], [-1.89, 9.146, 23.487], [-6.464, 9.146, 23.487], [-2.04, 12.252, 23.487], [-6.615, 12.252, 23.487], [-11.19, 12.252, 23.487], [-6.765, 15.358, 23.487], [2.685, 9.146, 23.487]]}, "structure_relaxed_by_DFT": {"cell_angstrom": [[4.275, 6.212, 0.0], [-14.025, 6.212, 0.0], [0.0, 0.0, 28.987]], "elements": ["Ni", "Ni", "Ni", "Si", "Si", "Si", "Ni", "Ni", "Ni", "Si", "Si", "Si", "Si", "Si", "Si", "Ni", "Ni", "Ni", "Si", "Si", "Si", "Ni", "Ni", "Ni", "Ni", "Ni", "Ni", "Si", "Si", "Si", "Ni", "Ni", "Ni", "Si", "Si", "Si", "Si", "Si", "Si", "Ni", "Ni", "Ni", "Si", "Si", "Si", "Ni", "Ni", "Ni", "Ni", "Ni", "Ni", "Si", "Si", "Si", "Ni", "Ni", "Ni", "Si", "Si", "Si", "Si", "Si", "Si", "Ni", "Ni", "Ni", "Si", "Si", "Si", "Ni", "Ni", "Ni", "Ni", "Ni", "Ni", "Si", "Si", "Si", "Ni", "Ni", "Ni", "Si", "Si", "Si", "Si", "Si", "Si", "Ni", "Ni", "Ni", "Si", "Si", "Si", "Ni", "Ni", "Ni", "Mg", "Mg", "Mg", "Mg", "Mg", "Mg", "Mg", "Mg", "Ag", "Ag", "Ag", "Ag", "Ag", "Ag", "Ag", "Ag", "Mg", "Mg", "Mg", "Mg", "Mg", "Mg", "Mg", "Mg", "Ag", "Ag", "Ag", "Ag", "Ag", "Ag", "Ag", "Ag", "Mg", "Mg", "Mg", "Mg", "Mg", "Mg", "Mg", "Mg", "Ag", "Ag", "Ag", "Ag", "Ag", "Ag", "Ag", "Ag", "Mg", "Mg", "Mg", "Mg", "Mg", "Mg", "Mg", "Mg", "Ag", "Ag", "Ag", "Ag", "Ag", "Ag", "Ag", "Ag"], "positions_angstrom": [[-5.387, 9.646, 5.5], [-11.487, 9.646, 5.5], [-3.562, 3.434, 5.5], [-7.55, 9.179, 5.784], [0.375, 2.966, 5.784], [-5.725, 2.966, 5.784], [-9.238, 10.755, 6.157], [-1.313, 4.543, 6.157], [-7.412, 4.543, 6.157], [-11.949, 6.2, 6.136], [0.251, 6.2, 6.136], [-5.849, 6.2, 6.136], [-9.584, 5.547, 6.048], [2.616, 5.547, 6.048], [-3.484, 5.547, 6.048], [-8.024, 7.055, 6.418], [-0.099, 0.843, 6.418], [-1.924, 7.055, 6.418], [-3.733, 8.477, 6.472], [-9.833, 8.477, 6.472], [-1.908, 2.265, 6.472], [-5.943, 8.16, 7.347], [-12.043, 8.16, 7.347], [-4.117, 1.948, 7.347], [-6.888, 10.644, 7.529], [1.037, 4.431, 7.529], [-5.063, 4.431, 7.529], [-7.3, 4.106, 8.31], [-9.125, 10.318, 8.31], [-1.2, 4.106, 8.31], [-9.026, 5.622, 8.47], [3.174, 5.622, 8.47], [-2.926, 5.622, 8.47], [-7.624, 7.382, 8.656], [0.301, 1.17, 8.656], [-1.525, 7.382, 8.656], [-5.173, 6.4, 8.691], [-11.273, 6.4, 8.691], [0.927, 6.4, 8.691], [-3.765, 8.162, 8.837], [-9.865, 8.162, 8.837], [-1.939, 1.95, 8.837], [-5.483, 9.692, 9.061], [-11.583, 9.692, 9.061], [-3.658, 3.48, 9.061], [-7.723, 9.371, 9.784], [0.202, 3.158, 9.784], [-5.898, 3.158, 9.784], [-8.718, 11.852, 10.053], [-0.776, 5.633, 10.065], [-6.876, 5.618, 10.042], [-9.112, 5.309, 10.771], [3.083, 5.324, 10.787], [-3.02, 5.341, 10.793], [-4.751, 6.864, 11.01], [-10.825, 6.854, 10.945], [1.366, 6.857, 10.983], [-3.337, 8.631, 11.152], [-9.427, 8.625, 11.148], [-1.502, 2.414, 11.138], [-6.999, 7.622, 11.126], [0.971, 1.434, 11.178], [-0.892, 7.628, 11.2], [-5.595, 9.38, 11.358], [-11.664, 9.39, 11.369], [-3.769, 3.172, 11.381], [-7.315, 10.893, 11.491], [0.625, 4.689, 11.556], [-5.494, 4.685, 11.533], [-7.759, 4.376, 12.356], [-9.561, 10.57, 12.358], [-1.641, 4.369, 12.347], [-2.577, 6.892, 12.536], [-8.663, 6.876, 12.469], [-0.693, 0.675, 12.469], [-4.775, 6.5, 13.332], [-10.889, 6.492, 13.202], [1.325, 6.6, 13.301], [-6.531, 7.952, 13.35], [-12.601, 8.004, 13.477], [-0.486, 8.0, 13.514], [-5.073, 9.514, 13.838], [-11.136, 9.649, 13.807], [-3.154, 3.292, 13.773], [-2.7, 8.864, 13.761], [-8.771, 8.766, 13.793], [-0.796, 2.578, 13.749], [-7.269, 10.444, 13.656], [0.685, 4.316, 13.767], [-5.398, 4.269, 13.726], [-13.189, 5.853, 14.014], [-1.028, 5.857, 14.009], [-7.157, 5.881, 14.024], [-9.338, 5.426, 14.331], [2.924, 5.574, 14.421], [-3.17, 5.391, 14.424], [2.618, 10.607, 16.324], [-1.854, 7.47, 16.114], [-6.356, 7.644, 15.993], [-2.025, 10.71, 16.213], [-6.54, 10.741, 16.208], [-11.138, 10.557, 16.534], [-6.617, 13.73, 15.784], [2.671, 7.549, 16.222], [0.614, 5.881, 16.117], [0.269, 9.231, 16.209], [-4.158, 9.121, 16.393], [0.161, 12.252, 16.669], [-4.243, 12.315, 16.634], [-8.996, 12.23, 16.492], [-8.723, 9.103, 16.452], [-9.074, 15.226, 16.068], [0.605, 4.47, 18.65], [0.435, 7.545, 18.561], [-4.113, 7.618, 18.828], [0.29, 10.621, 18.806], [-4.272, 10.684, 18.813], [-8.785, 10.708, 18.8], [-4.392, 13.823, 18.85], [-8.978, 13.856, 18.69], [-1.779, 6.008, 18.709], [-1.903, 9.102, 18.49], [-6.46, 9.118, 18.498], [-2.045, 12.263, 18.593], [-6.632, 12.332, 18.48], [-11.186, 12.27, 18.744], [-6.731, 15.316, 18.744], [2.657, 9.11, 18.711], [2.608, 10.694, 21.121], [-1.817, 7.588, 21.121], [-6.392, 7.588, 21.121], [-1.967, 10.694, 21.121], [-6.542, 10.694, 21.121], [-11.117, 10.694, 21.121], [-6.692, 13.8, 21.121], [2.758, 7.588, 21.121], [0.545, 6.035, 21.121], [0.395, 9.141, 21.121], [-4.18, 9.141, 21.121], [0.245, 12.247, 21.121], [-4.33, 12.247, 21.121], [-8.905, 12.247, 21.121], [-8.755, 9.141, 21.121], [-9.055, 15.353, 21.121], [0.62, 4.482, 23.446], [0.47, 7.588, 23.446], [-4.105, 7.588, 23.446], [0.32, 10.694, 23.446], [-4.255, 10.694, 23.446], [-8.83, 10.694, 23.446], [-4.405, 13.8, 23.446], [-8.98, 13.8, 23.446], [-1.742, 6.035, 23.446], [-1.892, 9.141, 23.446], [-6.467, 9.141, 23.446], [-2.042, 12.247, 23.446], [-6.617, 12.247, 23.446], [-11.192, 12.247, 23.446], [-6.768, 15.353, 23.446], [2.683, 9.141, 23.446]]}, "work_of_adhesion_is_capped": "The calculated work to part is larger than the metal's own work of cohesion, so the work of adhesion is the latter. The work to part is the interface's, and a margin of under about 0.1 J/m² doesn't settle which would break first.", "run_times": ["search of a film's placings with PET-MAD (160 atoms): 200 s on 16 vCPUs (AMD EPYC).", "r²SCAN+rVV10 relaxation of a slab, 5 runs (64 to 160 atoms): 42 to 534 s each on 16 vCPUs (AMD EPYC)."]}